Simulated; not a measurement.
{"material": "Fm-3m PtSn₂(111) on P4₂/mnm TaO₂(100)", "family": "joints between two conductors", "design": {"substrate": "TaO2", "film": "PtSn2", "fit": 1}, "method": "One abrupt interface between two stoichiometric slabs in vacuum, at 0 K, with the film strained to the substrate. Indices are on the axes of each space group's standard setting. Each crystal was relaxed beforehand in r²SCAN+rVV10 in VASP. The learned potential PET-MAD ranked its faces and endings, and with D3 chose the arrangement, and but for magnetic metals and some other magnets set the film's thinning and inner displacements and each slab's far face, which DFT holds as they are. r²SCAN+rVV10 in our DFT code (PAW, 480 eV, dipole correction) relaxed up to 6 Å on each side of the interface, and the same atoms of each slab alone, for up to three pairs of endings. The values are those of the pair with the highest work of separation less the cost of its two cuts, which is the potential's less what the bare slabs gain in DFT.", "check_against_measurements": {"summary": "The works were compared with published values for 30 pairs. The 6 pairs of solid elements, whose values rest on estimated surface energies, were 0.27 J/m² off (root mean square), but the 24 of a metal on a carbide, nitride or boride, mostly measured as liquid drops and then raised by 28% (the median by which the solid metals' calculated surface energies exceed their liquids' measured surface tensions), were 1.3 J/m² too high on average, and their differences hardly beat predicting none (1.15 against 1.26 J/m²). The work functions of 41 faces, nearly all of elements, were 0.31 eV off, and 0.11 eV too low on average. Works between other compounds, and the distance, are unchecked. About a fifth of the library was added after this comparison: most of its magnets, ordered alloys and semimetals, every crystal of over 24 atoms, and those with Pr, Nd or a noble gas.", "properties": {"work of separation": {"bar": "missed, with an error in a change of 1.18 J/m², against a bar of 0.45 and 1.44 for predicting no change", "least_change_taken_as_resolved": "1.45 J/m²"}, "contact potential": {"bar": "missed, with an error in a change of 0.41 eV, against a bar of 0.30 and 0.82 for predicting no change", "least_change_taken_as_resolved": "0.45 eV"}}}, "warnings": ["Nothing tests how far the two crystals would react in time, or whether this interface could be grown. Other faces, endings or oxygen contents can give very different values."], "substrate": {"formula": "TaO2", "space_group": "P4_2/mnm", "lattice_lengths_A": [4.948, 4.948, 2.853], "face": "(100)", "cells_in_the_ending": 1, "outer_planes_before_relaxing": "O, Ta at 1.1 Å, O at 2.1 Å, O at 2.5 Å", "on_the_relaxed_bare_face": "each element's outermost atom lies at a depth of 0.0 Å for O and 1.3 Å for Ta", "bare_work_function_eV": 4.56}, "film": {"formula": "PtSn2", "space_group": "Fm-3m", "lattice_lengths_A": [6.455, 6.455, 6.455], "face": "(111)", "cells_in_the_ending": 1, "outer_planes_before_relaxing": "Sn, Pt at 0.9 Å, Sn at 1.9 Å", "on_the_relaxed_bare_face": "each element's outermost atom lies at a depth of 0.0 Å for Sn and 1.3 Å for Pt", "note": "The lattice lengths are the unstrained crystal's, and the bare levels the strained film's.", "bare_work_function_eV": 4.28}, "fit": "6 cells of PtSn₂(111) on 7 of TaO₂(100), with [1-21] along [012], in 98.8 Å² and 177 atoms; the film is strained by −4.4% and −4.5% in the plane and +6.3% along its normal", "values": {"work_of_separation_J_per_m2": 0.64, "shortest_distance_across_A": 2.3, "contact_potential_eV": -0.27}, "standard_errors": {}, "definitions": {"work_of_separation_J_per_m2": "The energy to part the interface into two relaxed slabs, with the film still strained.", "shortest_distance_across_A": "The shortest distance between an atom of the substrate and one of the film.", "contact_potential_eV": "The film's work function less the substrate's, on the bare faces that join."}, "search": ["the learned potential PET-MAD, with D3's dispersion, relaxed 32 placings, and has a work of separation of 0.44 J/m² for this one", "TaO₂ ends, before relaxing and in one cell of its face, in O, Ta at 1.1 Å, O at 2.1 Å, O at 2.5 Å", "PtSn₂ ends, before relaxing and in one cell of its face, in Sn, Pt at 0.9 Å, Sn at 1.9 Å"], "other_endings": [], "bonding": "shortest distance across 2.30 Å (Sn–O, the film's atom first); contacts within 1.17 times their covalent radii and 0.7 Å of both atoms' shortest: Sn–O 2.0 per nm² at 2.30–2.39 Å, Pt–Ta 1.0 per nm² at 2.66 Å, Sn–Ta 3.0 per nm² at 3.00–3.33 Å", "structure": {"cell_A": [[-5.707, 4.948, 0.0], [-8.56, -9.896, 0.0], [0.0, 0.0, 43.2]], "symbols": "O Ta O O Ta O O Ta O O Ta O O Ta O O Ta O O Ta O O Ta O O Ta O O Ta O O Ta O O Ta O O Ta O O Ta O O Ta O O Ta O O Ta O O Ta O O Ta O O Ta O O Ta O O Ta O O Ta O O Ta O O Ta O O Ta O O Ta O O Ta O O Ta O O Ta O O Ta O O Ta O O Ta O O Ta O O Ta O Sn Pt Sn Sn Pt Sn Sn Pt Sn Sn Pt Sn Sn Pt Sn Sn Pt Sn Sn Pt Sn Sn Pt Sn Sn Pt Sn Sn Pt Sn Sn Pt Sn Sn Pt Sn Sn Pt Sn Sn Pt Sn Sn Pt Sn Sn Pt Sn Sn Pt Sn Sn Pt Sn Sn Pt Sn Sn Pt Sn Sn Pt Sn Sn Pt Sn Sn Pt Sn Sn Pt Sn", "substrate_atoms": 105, "positions_from_the_learned_potential_A": [[-9.98, -4.56, 7.58], [-11.41, -5.0, 8.82], [-9.98, -1.33, 9.51], [-11.42, -3.67, 10.17], [-9.99, -2.49, 11.2], [-5.71, -6.28, 12.16], [-9.99, -3.85, 12.62], [-11.41, -4.95, 13.66], [-9.98, -1.17, 14.59], [-11.37, -3.55, 15.21], [-9.8, -2.41, 16.14], [-5.73, -6.39, 16.83], [-10.04, -3.6, 17.79], [-11.54, -4.76, 18.6], [-10.07, -0.66, 19.12], [-7.13, -4.56, 7.58], [-8.56, -5.0, 8.82], [-7.13, -1.33, 9.51], [-8.56, -3.67, 10.17], [-7.13, -2.49, 11.2], [-8.56, -1.33, 12.16], [-7.14, -3.85, 12.62], [-8.56, -4.95, 13.66], [-7.12, -1.16, 14.64], [-8.5, -3.63, 15.12], [-7.19, -2.45, 16.19], [-8.52, -1.07, 17.01], [-7.1, -3.56, 17.93], [-8.55, -4.88, 18.25], [-7.18, -0.62, 19.27], [-7.13, 0.39, 7.58], [-8.56, -0.05, 8.82], [-1.42, -1.33, 9.51], [-8.56, 1.28, 10.17], [-7.13, 2.45, 11.2], [-2.86, -1.33, 12.16], [-7.14, 1.1, 12.62], [-8.56, 0.0, 13.66], [-1.44, -1.12, 14.67], [-8.59, 1.37, 15.02], [-7.3, 2.46, 16.14], [-2.87, -1.17, 17.14], [-6.93, 1.43, 17.86], [-8.68, 0.45, 18.28], [-1.34, -0.35, 19.72], [-4.28, -4.56, 7.58], [-5.7, -5.0, 8.82], [-4.28, -1.33, 9.51], [-5.71, -3.67, 10.17], [-4.28, -2.49, 11.2], [-5.71, -1.33, 12.16], [-4.28, -3.85, 12.62], [-5.71, -4.95, 13.66], [-4.26, -1.15, 14.67], [-5.67, -3.64, 15.26], [-4.21, -2.51, 16.23], [-5.69, -1.22, 16.98], [-4.53, -3.26, 18.18], [-5.75, -4.39, 19.44], [-4.24, -0.38, 19.65], [-4.28, 0.39, 7.58], [-5.7, -0.05, 8.82], [-4.28, 3.62, 9.51], [-5.71, 1.28, 10.17], [-4.28, 2.45, 11.2], [-5.71, 3.62, 12.16], [-4.28, 1.1, 12.62], [-5.71, -0.0, 13.66], [-12.84, -6.05, 14.68], [-5.73, 1.39, 15.22], [-4.18, 2.52, 16.13], [-5.73, 3.64, 17.0], [-4.26, 1.38, 17.82], [-5.68, -0.0, 18.42], [-12.99, -5.32, 19.76], [-1.42, 0.39, 7.58], [-2.85, -0.05, 8.82], [-9.98, -6.28, 9.51], [-2.86, 1.28, 10.17], [-9.99, -7.44, 11.2], [-11.42, -6.28, 12.16], [-1.43, 1.1, 12.62], [-2.85, -0.0, 13.66], [-9.99, -6.07, 14.64], [-2.88, 1.34, 15.11], [-10.13, -7.35, 16.11], [-11.43, -6.09, 17.16], [-9.9, -8.39, 17.83], [-2.73, 0.19, 18.45], [-9.94, -5.55, 19.45], [-12.84, -4.56, 7.58], [-5.7, 4.9, 8.82], [-7.13, -6.28, 9.51], [-8.56, -8.61, 10.17], [-7.13, -7.44, 11.2], [-8.56, -6.28, 12.16], [-12.84, -3.85, 12.62], [0.0, 0.0, 13.66], [-7.16, -6.15, 14.52], [-8.63, -8.53, 15.19], [-7.07, -7.38, 16.03], [-8.54, -6.18, 16.87], [-12.92, -3.55, 17.71], [-8.57, -9.85, 18.3], [-7.2, -5.61, 19.38], [-12.02, -4.66, 35.62], [-8.21, -7.96, 34.44], [-11.54, -2.19, 33.52], [-8.22, -7.96, 31.66], [-11.54, -2.18, 30.61], [-12.02, -4.66, 29.55], [-11.54, -2.18, 27.71], [-12.0, -4.64, 26.66], [-8.19, -7.9, 25.59], [-11.95, -4.63, 23.79], [-8.15, -7.95, 22.79], [-11.54, -2.51, 21.28], [-9.17, -1.36, 35.62], [-5.36, -4.66, 34.44], [-8.69, 1.11, 33.52], [-5.36, -4.66, 31.66], [-8.69, 1.11, 30.61], [-9.16, -1.36, 29.55], [-8.69, 1.11, 27.71], [-9.17, -1.36, 26.7], [-5.36, -4.67, 25.61], [-9.37, -1.2, 23.47], [-5.37, -4.6, 22.03], [-8.5, 1.28, 21.32], [-7.74, -5.49, 35.62], [-9.64, -3.84, 34.44], [-7.26, -3.01, 33.52], [-9.64, -3.83, 31.66], [-7.26, -3.01, 30.61], [-7.74, -5.48, 29.55], [-7.26, -3.01, 27.71], [-7.73, -5.47, 26.7], [-9.56, -3.8, 25.56], [-7.51, -5.41, 23.48], [-9.57, -3.8, 22.82], [-7.46, -2.76, 21.34], [-6.31, 1.94, 35.62], [-2.51, -1.36, 34.44], [-5.84, 4.41, 33.52], [-2.51, -1.36, 31.66], [-5.84, 4.41, 30.61], [-6.31, 1.94, 29.55], [-5.84, 4.41, 27.71], [-6.32, 1.93, 26.7], [-2.56, -1.37, 25.65], [-6.33, 1.91, 23.85], [-2.54, -1.42, 22.92], [-5.85, 4.41, 21.86], [-4.89, -2.19, 35.62], [-6.79, -0.54, 34.44], [-4.41, 0.29, 33.52], [-6.79, -0.54, 31.66], [-4.41, 0.29, 30.61], [-4.88, -2.18, 29.55], [-4.41, 0.29, 27.71], [-4.9, -2.19, 26.69], [-6.82, -0.59, 25.57], [-4.99, -2.38, 23.57], [-6.86, -0.53, 22.8], [-4.42, 0.24, 21.93], [-2.03, 1.11, 35.62], [-3.93, 2.76, 34.44], [-10.12, -6.31, 33.52], [-3.94, 2.76, 31.66], [-10.12, -6.31, 30.61], [-2.03, 1.12, 29.55], [-10.12, -6.31, 27.71], [-2.02, 1.11, 26.69], [-3.93, 2.77, 25.63], [-2.0, 1.11, 23.85], [-3.91, 2.75, 22.82], [-10.06, -6.28, 21.8]], "relaxed_positions_A": [[-9.98, -4.56, 7.58], [-11.41, -5.0, 8.82], [-9.98, -1.33, 9.51], [-11.42, -3.67, 10.17], [-9.99, -2.49, 11.2], [-5.71, -6.28, 12.16], [-9.99, -3.85, 12.62], [-11.41, -4.95, 13.66], [-9.98, -1.15, 14.6], [-11.41, -3.54, 15.18], [-9.79, -2.44, 16.16], [-5.74, -6.31, 16.86], [-10.21, -3.6, 17.76], [-11.55, -4.78, 18.69], [-10.01, -0.7, 19.18], [-7.13, -4.56, 7.58], [-8.56, -5.0, 8.82], [-7.13, -1.33, 9.51], [-8.56, -3.67, 10.17], [-7.13, -2.49, 11.2], [-8.56, -1.33, 12.16], [-7.14, -3.85, 12.62], [-8.56, -4.95, 13.66], [-7.13, -1.14, 14.63], [-8.55, -3.61, 15.01], [-7.23, -2.51, 16.19], [-8.49, -1.1, 17.04], [-6.94, -3.53, 17.95], [-8.54, -4.65, 18.14], [-7.17, -0.67, 19.34], [-7.13, 0.39, 7.58], [-8.56, -0.05, 8.82], [-1.42, -1.33, 9.51], [-8.56, 1.28, 10.17], [-7.13, 2.45, 11.2], [-2.86, -1.33, 12.16], [-7.14, 1.1, 12.62], [-8.56, 0.0, 13.66], [-1.44, -1.11, 14.68], [-8.6, 1.31, 15.02], [-7.3, 2.44, 16.12], [-2.79, -1.22, 17.23], [-6.9, 1.32, 17.78], [-8.67, 0.4, 18.3], [-1.29, -0.3, 19.84], [-4.28, -4.56, 7.58], [-5.7, -5.0, 8.82], [-4.28, -1.33, 9.51], [-5.71, -3.67, 10.17], [-4.28, -2.49, 11.2], [-5.71, -1.33, 12.16], [-4.28, -3.85, 12.62], [-5.71, -4.95, 13.66], [-4.25, -1.11, 14.7], [-5.67, -3.63, 15.22], [-4.18, -2.53, 16.22], [-5.68, -1.25, 16.98], [-4.5, -3.34, 18.15], [-5.76, -4.47, 19.42], [-4.25, -0.55, 19.62], [-4.28, 0.39, 7.58], [-5.7, -0.05, 8.82], [-4.28, 3.62, 9.51], [-5.71, 1.28, 10.17], [-4.28, 2.45, 11.2], [-5.71, 3.62, 12.16], [-4.28, 1.1, 12.62], [-5.71, 0.0, 13.66], [-12.85, -6.03, 14.7], [-5.69, 1.37, 15.16], [-4.15, 2.49, 16.13], [-5.72, 3.54, 17.05], [-4.2, 1.26, 17.78], [-5.7, -0.1, 18.42], [-13.02, -5.41, 19.78], [-1.42, 0.39, 7.58], [-2.85, -0.05, 8.82], [-9.98, -6.28, 9.51], [-2.86, 1.28, 10.17], [-9.99, -7.44, 11.2], [-11.42, -6.28, 12.16], [-1.43, 1.1, 12.62], [-2.85, 0.0, 13.66], [-10.0, -6.02, 14.66], [-2.82, 1.34, 15.12], [-10.11, -7.33, 16.12], [-11.46, -6.12, 17.23], [-9.93, -8.46, 17.79], [-2.69, 0.13, 18.54], [-9.92, -5.45, 19.44], [-12.84, -4.56, 7.58], [-5.7, 4.9, 8.82], [-7.13, -6.28, 9.51], [-8.56, -8.61, 10.17], [-7.13, -7.44, 11.2], [-8.56, -6.28, 12.16], [-12.84, -3.85, 12.62], [0.0, 0.0, 13.66], [-7.18, -6.12, 14.56], [-8.61, -8.5, 15.16], [-7.05, -7.34, 16.09], [-8.53, -6.11, 16.94], [-12.93, -3.62, 17.68], [-8.6, -9.92, 18.28], [-7.22, -5.61, 19.31], [-11.98, -4.77, 35.6], [-8.18, -8.07, 34.42], [-11.51, -2.29, 33.51], [-8.18, -8.07, 31.64], [-11.51, -2.29, 30.6], [-11.98, -4.76, 29.54], [-11.51, -2.29, 27.69], [-11.98, -4.75, 26.65], [-8.17, -7.99, 25.57], [-11.92, -4.72, 23.79], [-8.14, -8.05, 22.79], [-11.56, -2.62, 21.23], [-9.13, -1.47, 35.6], [-5.33, -4.77, 34.42], [-8.65, 1.0, 33.51], [-5.33, -4.77, 31.64], [-8.66, 1.01, 30.6], [-9.13, -1.47, 29.54], [-8.65, 1.01, 27.69], [-9.14, -1.46, 26.72], [-5.33, -4.8, 25.53], [-9.34, -1.31, 23.45], [-5.36, -4.7, 22.04], [-8.51, 1.21, 21.31], [-7.7, -5.59, 35.6], [-9.61, -3.95, 34.42], [-7.23, -3.12, 33.51], [-9.61, -3.94, 31.64], [-7.23, -3.12, 30.6], [-7.7, -5.59, 29.54], [-7.23, -3.12, 27.69], [-7.69, -5.58, 26.69], [-9.53, -3.9, 25.55], [-7.5, -5.52, 23.49], [-9.57, -3.9, 22.81], [-7.47, -2.86, 21.3], [-6.28, 1.83, 35.6], [-2.47, -1.47, 34.42], [-5.8, 4.3, 33.51], [-2.47, -1.47, 31.64], [-5.8, 4.31, 30.6], [-6.28, 1.83, 29.54], [-5.8, 4.31, 27.69], [-6.28, 1.82, 26.69], [-2.53, -1.46, 25.62], [-6.32, 1.81, 23.84], [-2.51, -1.49, 22.9], [-5.81, 4.32, 21.78], [-4.85, -2.3, 35.6], [-6.75, -0.65, 34.42], [-4.37, 0.18, 33.51], [-6.75, -0.64, 31.64], [-4.38, 0.18, 30.6], [-4.85, -2.29, 29.54], [-4.37, 0.18, 27.69], [-4.87, -2.3, 26.66], [-6.81, -0.7, 25.55], [-4.97, -2.47, 23.57], [-6.84, -0.62, 22.78], [-4.4, 0.16, 21.9], [-2.0, 1.0, 35.6], [-3.9, 2.65, 34.42], [-10.08, -6.42, 33.51], [-3.9, 2.65, 31.64], [-10.08, -6.42, 30.6], [-2.0, 1.01, 29.54], [-10.08, -6.42, 27.69], [-1.99, 1.01, 26.69], [-3.91, 2.67, 25.6], [-1.96, 1.01, 23.85], [-3.88, 2.66, 22.81], [-10.02, -6.39, 21.71]], "largest_force_eV_per_A": 0.076}, "run_times": ["structure search with the learned potential PET-MAD and D3 (177 atoms): 575 s on 16 vCPUs (AMD EPYC).", "r²SCAN+rVV10 relaxation of a slab in our DFT code, 3 runs (72 to 177 atoms): 115 to 1,536 s each on 16 vCPUs (AMD EPYC, Intel Xeon).", "r²SCAN+rVV10 single point of a slab in our DFT code (177 atoms): 356 s on 60 vCPUs (Intel Xeon).", "r²SCAN+rVV10 single point of a slab in our DFT code, 2 runs (72 to 105 atoms): 62 to 101 s each on 16 vCPUs (AMD EPYC)."]}